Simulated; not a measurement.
{"formula": "CsErZnTe3", "space_group": "Cmcm", "property": "relaxed structure and ground state", "method": {"name": "revPBE", "program": "our DFT code", "in_general": "The crystal is relaxed with density functional theory in our DFT code, a plane-wave PAW code, using revPBE, a GGA functional, with spin. DFT starts from a learned potential's guess (PET-MAD or PET-OMat) where that lies near the starting structure, and from the starting structure too where the guess goes far. A few collinear magnetic orders are tried wherever a moment survives, and the relaxation keeps the starting symmetry unless such an order lowers it. All this is at 0 K, for perfectly ordered crystals, without zero-point energy, spin–orbit coupling, a Hubbard U or long-range dispersion forces.", "caveats": ["Holding 4f in the core can leave false steps in formation energy against La and Lu, which keep it in the valence. We haven't measured them in revPBE. A frozen 4f shell overstates the lanthanides' contraction. In our r²SCAN tests against measured cells, insulators' volumes were typically 2% too large with Pr or Nd and 1 to 2% too small with Dy to Tm, against 0.5% too large with Y, La or Lu.", "Spin–orbit coupling, which is left out, may narrow this gap. In our tests on 257 tellurides, pooled over methods from PBE and r²SCAN to hybrids and G₀W₀, it took 0.2 eV off the gap in the median, and up to 0.6.", "Our PAW files hold the 4f electrons of Er in the core, as those of a trivalent ion, so its 4f moments and levels are left out unless a method treats that shell by name."]}, "notes": ["Er is calculated as trivalent, with its 4f electrons held in the core, so their moment and levels are left out. Its PAW file is pslibrary's, regenerated by Quantum ESPRESSO 7.5's atomic code with an added f projector that was set by agreement with VASP.", "Holding 4f in the core can leave false steps in formation energy against La and Lu, which keep it in the valence. We haven't measured them in revPBE. A frozen 4f shell overstates the lanthanides' contraction. In our r²SCAN tests against measured cells, insulators' volumes were typically 2% too large with Pr or Nd and 1 to 2% too small with Dy to Tm, against 0.5% too large with Y, La or Lu."], "structure": {"cell": {"a": 4.475, "b": 17.818, "c": 11.816}, "sites": [["Cs", "4c", 0, 0.2503, 0.25], ["Er", "4a", 0, 0, 0], ["Zn", "4c", 0, 0.5337, 0.25], ["Te", "4c", 0, 0.9407, 0.25], ["Te", "8f", 0, 0.3861, 0.5586]], "relaxed_in": "revPBE", "starting_structure": "a measured one from the Crystallography Open Database", "before_relaxation": {"space_group": "Cmcm", "cell": {"a": 4.36, "b": 16.706, "c": 11.534}, "sites": [["Cs", "4c", 0, 0.2552, 0.25], ["Er", "4a", 0, 0, 0], ["Zn", "4c", 0, 0.5398, 0.25], ["Te", "4c", 0, 0.9412, 0.25], ["Te", "8f", 0, 0.3779, 0.5552]]}}, "values": {"volume_Å3_per_atom": 39.26, "density_g_per_cm3": 5.28, "formation_energy_eV_per_atom": -1.112, "band_gap_eV": 1.51, "least_direct_gap_eV": 1.51, "magnetic_order_without_4f_moments": "none"}, "measured": ["Measured at 153 K: a = 4.360 Å, b = 16.706 Å and c = 11.534 Å (Yao et al., Inorganic Chemistry, 2004; COD 4312036). The relaxed volume is 12.2% larger. In the measured cell, the relaxed fractional coordinates put every atom within 0.15 Å of its measured place."], "notes_on_the_results": {"notes": ["Relaxed CsErZnTe₃: space group Cmcm, 12 atoms in the primitive cell, 39.26 Å³ per atom, 5.28 g/cm³", "Neighbours: Cs has 8 Te (4 at 4.00, 2 at 4.06 and 2 at 4.38 Å). Er has 6 Te (4 at 3.10 and 2 at 3.14 Å) [ErTe₆ octahedron]. Zn has 4 Te (2 at 2.67 and 2 at 2.78 Å) [ZnTe₄ tetrahedron, angles 107 to 115°]. Te1 has 2 Zn at 2.78 Å (107° apart), 2 Er at 3.14 Å and 2 Cs at 4.06 Å. Te2 has 1 Zn at 2.67 Å, 2 Er at 3.10 Å and 3 Cs (2 at 4.00 and 1 at 4.38 Å). The shortest Er–Zn distance is 3.75 Å.", "Formation energy: −1.112 eV per atom, from bcc Cs (space group Im-3m), hcp Er (space group P6_3/mmc), hcp Zn (space group P6_3/mmc) and trigonal Te (space group P3_121).", "Magnetism: no moments survive from a start with parallel spins. Er's 4f moment is left out, since its 4f electrons are held in the core.", "Band gap (revPBE): 1.51 eV, direct, at Γ. Spin–orbit coupling, which is left out, may narrow this gap. In our tests on 257 tellurides, pooled over methods from PBE and r²SCAN to hybrids and G₀W₀, it took 0.2 eV off the gap in the median, and up to 0.6."]}, "run_times": {"this_calculation": ["Our DFT code, revPBE single point (12 atoms, 24 k-points, spin-polarised): 25 s on 4 vCPUs (AMD EPYC).", "Our DFT code, revPBE relaxation (12 atoms, 24 k-points, 10 steps): 70 s on 4 vCPUs (AMD EPYC).", "Our DFT code, revPBE relaxation (12 atoms, 120 k-points, 2 steps): 18 s on 16 vCPUs (AMD EPYC).", "Our DFT code, revPBE single point with band energies, 2 runs (12 atoms, 24 k-points): 10 s (bands at 4 k-points) and 30 s (bands at 48 k-points) on 4 vCPUs (AMD EPYC).", "Together these used 14 vCPU-minutes."]}}